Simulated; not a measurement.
{"step": "MoCpN(CO)2* → MoCpN(CO)* + CO*", "abbreviations": {"Cp": "cyclopentadienyl, C5H5"}, "face": "Mo(110)", "about": "Part of a network of reactions for the thermal atomic layer deposition of Mo on itself. The slab was cut from the crystal at rev-vdW-DF2's lattice (a = 3.149 Å), and is 6.7 Å thick, with its lowest 50% of atoms held. In rev-vdW-DF2's tests of this slab with Cl, CO and an adatom, a finer k-mesh than the energies' moved an energy of adsorption by up to 0.03 eV (1.5%), a wider cell (where the site was the same) by 0.02 eV (0.8%), and more held layers by 0.02 eV (0.9%), where the percentages are of those energies' mean size. ", "method": "Plane-wave PAW DFT in our DFT code. rev-vdW-DF2 made the structures and vibrations, from starts that learned potentials proposed, and r²SCAN+rVV10, optB88-vdW and RPBE are single points on those structures. optB88-vdW is close kin to rev-vdW-DF2, so their agreement shows little, and RPBE has no dispersion, so it binds large fragments too weakly. A star marks what is adsorbed. Each fragment is alone in its cell on a clean face, where a film that grows is crowded and rough. Energies are electronic, with no zero-point energy unless they say so. The slab is Mo100, with its lowest 50 atoms held, in a cell of 1.75 nm² by 25 Å, with a dipole correction. Its k-mesh is 2×2 shifted for structures and 3×3 for energies, which are extrapolated from a Gaussian smearing of 0.2 eV. Each energy had a search for lower electronic states. rev-vdW-DF2's also tested for a magnet, and the other methods have spin only where it found one. Wavenumbers are with the slab held still, so by the reduced mass the stretch of a bond to one of its atoms is too low, by up to about half where that atom is much the lighter. Reactants and products are each at their lowest found, and apart, from runs that aren't among those timed here. Atoms count as bonded within 1.22 times the sum of their covalent radii plus 0.1 Å, and hollows of different stacking aren't told apart.", "search": "The learned potential PET-MAD began 18 scans and 40 guesses with the bonds half made, and refined the lowest, which it also tried at 24 other places. Another learned potential climbed from 32 copies of the lowest tops. DFT tried 4 of the lowest paths, and a lower one may exist. Moves between sites and conformers are taken to be faster than the step. One calculator jumped between all these structures, which is the likely cause of any warning on its trajectory's energy.", "known_errors": ["Against 15 barriers of small molecules on Ru, Rh, Ir and NiAl, derived from measurements (three are those of functionals that match molecular beams, one of them RPBE), the mean absolute error was 0.41 eV (46% of the mean size) in rev-vdW-DF2, 0.50 (55%) in r²SCAN+rVV10, 0.35 (39%) in optB88-vdW and 0.16 (18%) in RPBE. On average rev-vdW-DF2 put the 7 from the gas 0.56 eV (77%) too low, the 5 splittings on the surface 0.29 eV (31%) too low and the 3 recombinations 0.28 eV (22%) too high. In rev-vdW-DF2, 29 differences between them of over 0.2 eV (0.87 on average) were 58% off, and 86% had the right sign. So rev-vdW-DF2 missed our pass mark (0.2 eV and 25%, with differences under 50% off and 85% right in sign). RPBE met it. Trends between faces are barely tested. No measured case had a halogen, a precursor or a large ligand, or was on Mo or a silicide.", "In all 26 whole reactions that were checked against tabulated enthalpies (of metal halides, carbonyls and RuO₄), all four methods put the way from the gaseous precursor to the film too far uphill, by a mean 1.6 to 1.9 eV a molecule (47% to 57% of the mean size). Their spread doesn't show this error, and how it's shared among the steps is unknown.", "A random 162 steps were searched again on PET-MAD alone, about three times as hard and from another seed. In rev-vdW-DF2 its top was over 0.1 eV lower (about 14% of a typical barrier) in 24, and that much higher in 11. Only 10 of the lower ones were converged saddles that lead to the products, and those were at most 0.5 eV lower.", "As a test of the program alone, VASP made r²SCAN+rVV10 single points on the same structures for 1099 steps of smaller fragments without spin. Its barriers differed from our DFT code's by a mean 0.004 eV (0.6% of their mean size), and by at most 0.03."], "outcome": "The top is a saddle that was converged on DFT's forces, with a negative curvature along its mode. DFT relaxations from its two sides gave the structures before and after it. Those could stop at 0.05 eV/Å, so either may be a shelf and no true minimum.", "top_above_the_reactants_eV": {"rev-vdW-DF2": 1.05, "r²SCAN+rVV10": 1.08, "optB88-vdW": 1.01, "RPBE": 0.98, "range": "0.10 eV, 10% of their mean size (0.07 eV without RPBE)"}, "reaction_energy_eV": {"rev-vdW-DF2": 0.58, "r²SCAN+rVV10": 0.51, "optB88-vdW": 0.52, "RPBE": 0.33, "range": "0.25 eV, 52% of their mean size (0.07 eV without RPBE)", "signs": "agree"}, "rates": {"about": "By transition-state theory, at kT/h over the highest in free energy of the top and the two sides, with no tunnelling, diffusion or count of equivalent paths. Where two fragments meet, a constant is per site, and is to be multiplied by both coverages. The adsorbate's atoms vibrate harmonically on a rigid slab, with imaginary modes and those under 50 cm⁻¹ raised to that, which understates the entropy of what is loosely bound.", "°C": [200, 300, 400], "forward": {"rev-vdW-DF2_zero_point_change_to_the_top_eV": -0.04, "rev-vdW-DF2_prefactor_over_the_top_at_300_°C_per_s": "1.4e+13", "log10_rate_constant_per_s": {"rev-vdW-DF2": [2.3, 4.2, 5.6], "r²SCAN+rVV10": [2.0, 4.0, 5.4], "optB88-vdW": [2.7, 4.6, 5.9], "RPBE": [3.0, 4.9, 6.1], "range": [1.0, 0.9, 0.7], "range_without_RPBE": [0.7, 0.6, 0.5]}}, "backward": {"rev-vdW-DF2_zero_point_change_to_the_top_eV": 0.0, "rev-vdW-DF2_prefactor_over_the_top_at_300_°C_per_s": "9.0e+11", "log10_rate_constant_per_s": {"rev-vdW-DF2": [6.9, 7.8, 8.4], "r²SCAN+rVV10": [5.8, 6.9, 7.7], "optB88-vdW": [6.6, 7.5, 8.2], "RPBE": [5.0, 6.2, 7.0], "range": [1.9, 1.6, 1.4], "range_without_RPBE": [1.1, 0.9, 0.7]}}}, "in_rev-vdW-DF2": {"apart": {"MoCpN(CO)2*": "Mo to 3 Mo; C to 3 Mo (×2); O to 2 Mo (×2); N to 3 Mo", "MoCpN(CO)*": "Mo to 4 Mo; C to 3 Mo; O to 2 Mo; N to 3 Mo", "CO*": "C to 2 Mo; O to 1 Mo"}, "along_the_path": {"before": {"eV_against_the_top_on_the_structures_mesh": -0.34, "parting_Mo1–C14_Å": 2.11, "bonded": "Mo to 4 Mo; C to 3 Mo (×2); O to 2 Mo; O to 1 Mo; N to 3 Mo"}, "top": {"eV_against_the_top_on_the_structures_mesh": 0.0, "parting_Mo1–C14_Å": 2.7, "bonded": "Mo to 4 Mo; C to 3 Mo (×2); O to 2 Mo; O to 1 Mo; N to 3 Mo"}, "after": {"eV_against_the_top_on_the_structures_mesh": -0.24, "parting_Mo1–C14_Å": 3.45, "bonded": "Mo to 4 Mo; C to 3 Mo (×2); O to 2 Mo; O to 1 Mo; N to 3 Mo"}}, "at_the_top": {"bonds_to_the_slab_Å": {"Mo1–Mo(s)": [2.58, 2.84, 3.02, 3.07], "C12–Mo(s)": [2.2, 2.23, 2.34], "O13–Mo(s)": [2.16, 2.42], "C14–Mo(s)": [2.01, 2.21, 2.51], "O15–Mo(s)": [2.27], "N16–Mo(s)": [2.05, 2.06, 2.09]}, "own_bonds_Å": {"Mo1–C2": 2.35, "Mo1–C4": 2.35, "C2–C4": 1.43, "Mo1–C6": 2.34, "C4–C6": 1.42, "Mo1–C8": 2.35, "C6–C8": 1.43, "Mo1–C10": 2.35, "C2–C10": 1.43, "C8–C10": 1.42, "Mo1–C12": 2.05, "C12–O13": 1.34, "C14–O15": 1.26, "Mo1–N16": 2.11}, "bader_charge_e": -2.61, "bader_charges_e": {"Mo1": 1.13, "C2": -0.12, "C4": -0.11, "C6": -0.12, "C8": -0.13, "C10": -0.12, "C12": -0.16, "O13": -1.09, "C14": 0.1, "O15": -1.11, "N16": -1.28}, "work_function_eV": {"clean": 4.84, "with_it": 4.4}, "d_band_centre_of_the_bonded_atoms_when_clean_eV": -0.2, "largest_move_of_a_slab_atom_Å": 0.19, "wavenumbers_cm-1": "131i 55 68 81 138 150 157 165 219 252 275 329 332 343 354 386 400 416 477 486 508 518 586 591 801 818 819 823 827 893 902 995 1004 1046 1053 1107 1111 1245 1343 1354 1397 1410 1418 3135 3142 3153 3155 3164", "structure_Å": "Mo1 0.00 0.00 2.14; C2 1.21 0.05 4.16; H3 2.24 -0.30 4.19; C4 0.05 -0.75 4.37; H5 0.04 -1.82 4.58; C6 -1.09 0.09 4.21; H7 -2.13 -0.23 4.27; C8 -0.63 1.41 3.91; H9 -1.27 2.27 3.71; C10 0.79 1.39 3.87; H11 1.44 2.23 3.66; C12 0.63 -1.85 1.50; O13 1.22 -3.01 1.80; C14 2.58 0.47 1.52; O15 3.33 1.18 2.25; N16 -1.93 -0.08 1.31; Mo(s) -0.77 -1.13 -0.04; Mo(s) -1.70 1.58 0.13; Mo(s) 2.05 -0.85 0.10; Mo(s) 0.95 1.67 0.05; Mo(s) 0.11 -3.59 0.03; Mo(s) 2.86 -3.58 0.11; Mo(s) 3.76 1.64 0.07; Mo(s) -3.46 -0.90 0.13"}}, "notes": ["Whatever has over nine atoms other than H is in a wider cell than the rest. Each energy is taken against its own cell's clean slab."], "run_times": ["a search for a fragment's poses with the learned potential PET-MAD (116 atoms): 1,211 s on 16 vCPUs (AMD EPYC).", "a search for a step's saddles with the learned potential PET-MAD (116 atoms): 3,216 s on 16 vCPUs (AMD EPYC).", "rev-vdW-DF2 search for a saddle and its ends in our DFT code, with the learned potential PET-MAD choosing the steps, 2 runs (116 atoms): 1,659 to 3,112 s each on 16 vCPUs (AMD EPYC, Intel Xeon).", "rev-vdW-DF2 relaxation of a slab in our DFT code (100 atoms): 112 s on 16 vCPUs (AMD EPYC).", "rev-vdW-DF2 single point on a slab in our DFT code, with a search for lower electronic states, 3 runs (100 to 116 atoms): 64 to 966 s each on 16 vCPUs (AMD EPYC).", "r²SCAN+rVV10 single point on a slab in our DFT code, with a search for lower electronic states, 2 runs (100 to 116 atoms): 253 to 441 s each on 16 vCPUs (AMD EPYC).", "optB88-vdW single point on a slab in our DFT code, with a search for lower electronic states, 2 runs (100 to 116 atoms): 78 to 162 s each on 16 vCPUs (AMD EPYC).", "RPBE single point on a slab in our DFT code, with a search for lower electronic states, 2 runs (100 to 116 atoms): 63 to 139 s each on 16 vCPUs (AMD EPYC).", "searches for saddles and their ends with a learned potential, and not DFT (116 atoms): 41 s on one shared H100.", "rev-vdW-DF2 force constants of an adsorbate by finite differences in our DFT code, 3 runs (116 atoms): 1,568 to 1,900 s each on 16 vCPUs (AMD EPYC)."]}